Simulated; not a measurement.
{"formula": "Y4CoCr3O12", "space_group": "P-1", "property": "dielectric response", "method": {"name": "r²SCAN+U (U = 2.3 eV on Co and 1 eV on Cr) finite displacements for the vibrations and the Born charges, by forces and Berry phases, and HSE06 perturbation theory for the electronic permittivity, at 0 K, in its magnetic order", "program": "dft", "known_error": "In our tests of this method on magnetic insulators in which HSE06 gave a value, most of them with a U, the electronic permittivity was typically 5% from the measured one (12 crystals, whose mean errors reached 10%), and the static one typically 7% (15, many measured at room temperature, whose mean errors reached 21%)."}, "notes": ["Perturbation theory here doesn't take r²SCAN with spin, so the electronic permittivity is HSE06's, on the same structure.", "The indices and the reflectance, at normal incidence, hold well below the gap and above the vibrations, and the polarisability is by Clausius and Mossotti's relation. A single permittivity is a mean over directions, and the single index and the reflectance follow from the mean electronic permittivity. The principal indices are listed lowest first, and the birefringence is their spread.", "Tensors have x along a and y in the plane of a and b, and a Born tensor is that of the atom at its site's listed position, with a row for each direction of the field. An element's sites are numbered in the structure's order.", "The listed frequencies are harmonic, at Γ and transverse, with each degenerate set given once. Stability away from Γ wasn't calculated.", "The remaining notes are on the crystal's structure and ground state.", "In our tests on oxides, the gap in r²SCAN with a U missed measured ones by 0.5 eV on average, and was about as often too wide as too narrow.", "r²SCAN+U can choose the wrong magnetic order, or give one to a crystal that really has none."], "values": {"static_permittivity": 15.5, "electronic_permittivity": 4.82, "ionic_permittivity": 10.6, "refractive_index": 2.2, "principal_refractive_indices": [2.18, 2.192, 2.217], "birefringence": 0.036, "reflectance_below_the_gap": 0.14, "electronic_polarisability_Å3_per_formula_unit": 28.9, "static_permittivity_tensor": [[16.0, 0.1, -0.1], [0.1, 14.3, -0.2], [-0.1, -0.2, 16.0]], "electronic_permittivity_tensor": [[4.81, -0.01, -0.01], [-0.01, 4.91, 0.01], [-0.01, 0.01, 4.75]], "born_charges_e": [{"site": "Y1", "mean": 3.9, "tensor": [[3.96, 0.21, 0.03], [0.16, 4.03, 0.03], [0.04, 0.06, 3.71]]}, {"site": "Y2", "mean": 3.89, "tensor": [[4.07, -0.26, 0.01], [-0.16, 3.88, 0], [-0.05, 0, 3.71]]}, {"site": "Co", "mean": 2.77, "tensor": [[2.66, -0.25, 0.23], [0.12, 2.9, 0.13], [-0.26, 0.17, 2.77]]}, {"site": "Cr1", "mean": 3.34, "tensor": [[3.19, -0.18, -0.32], [0.11, 3.51, -0.09], [0.42, -0.3, 3.32]]}, {"site": "Cr2", "mean": 3.3, "tensor": [[3.19, 0.49, -0.56], [-0.32, 3.39, 0.16], [0.28, 0.22, 3.33]]}, {"site": "Cr3", "mean": 3.4, "tensor": [[3.28, 0.24, 0.25], [-0.08, 3.5, -0.09], [-0.18, -0.13, 3.4]]}, {"site": "O1", "mean": -2.3, "tensor": [[-2.02, -0.32, 0.05], [-0.35, -1.75, -0.01], [-0.06, 0.06, -3.12]]}, {"site": "O2", "mean": -2.31, "tensor": [[-2.46, 0.59, -0.11], [0.67, -2.67, 0.07], [-0.12, 0.1, -1.79]]}, {"site": "O3", "mean": -2.43, "tensor": [[-2.53, 0.65, 0.11], [0.64, -2.79, -0.16], [0.04, -0.14, -1.95]]}, {"site": "O4", "mean": -2.29, "tensor": [[-2.43, -0.68, 0.2], [-0.59, -2.69, 0.16], [0.08, 0.09, -1.75]]}, {"site": "O5", "mean": -2.43, "tensor": [[-2.55, -0.63, -0.1], [-0.64, -2.78, -0.16], [-0.04, -0.15, -1.95]]}, {"site": "O6", "mean": -2.44, "tensor": [[-2.19, 0.29, 0.02], [0.35, -1.86, 0.01], [-0.01, 0, -3.27]]}], "infrared_active_frequencies_cm-1": [114, 156, 172, 192, 197, 208, 211, 237, 257, 286, 304, 329, 331, 339, 353, 363, 369, 379, 384, 415, 435, 441, 466, 478, 496, 518, 522, 534, 545, 550, 568, 574, 584], "permittivity_that_each_adds": [0.0, 0.17, 0.03, 1.53, 0.18, 1.82, 0.6, 0.85, 0.02, 0.07, 0.0, 0.11, 0.18, 0.18, 0.33, 0.09, 0.03, 0.09, 0.13, 1.07, 0.15, 0.11, 0.59, 0.76, 0.44, 0.02, 0.02, 0.04, 0.17, 0.29, 0.16, 0.13, 0.29], "other_optical_frequencies_cm-1": [145, 150, 174, 182, 194, 219, 267, 283, 316, 332, 342, 387, 405, 422, 483, 488, 501, 518, 543, 550, 575, 630, 675, 712], "highest_polar_longitudinal_frequency_cm-1": 720}, "structure": {"cell": {"a": 5.223, "b": 5.51, "c": 7.506, "alpha": 90.28, "beta": 90.11, "gamma": 90.1}, "sites": [["Y", "2i", 0.0164, 0.4309, 0.2478], ["Y", "2i", 0.4806, 0.9334, 0.2481], ["Co", "1a", 0, 0, 0], ["Cr", "1b", 0, 0, 0.5], ["Cr", "1e", 0.5, 0.5, 0], ["Cr", "1h", 0.5, 0.5, 0.5], ["O", "2i", 0.105, 0.9664, 0.7539], ["O", "2i", 0.1921, 0.7017, 0.0529], ["O", "2i", 0.1926, 0.6978, 0.4471], ["O", "2i", 0.3017, 0.197, 0.0531], ["O", "2i", 0.3065, 0.1976, 0.4462], ["O", "2i", 0.3969, 0.4658, 0.7505]], "relaxed_in": "r²SCAN+U (U = 2.3 eV on Co and 1 eV on Cr)", "starting_structure": "a guess, made by putting other elements into another crystal's structure, and relaxing or resizing it with learned potentials"}, "ground_state": {"method": "r²SCAN+U", "program": "dft", "energy_above_hull_meV_per_atom": 4, "magnetic_order": "ferrimagnetic"}, "notes_on_the_results": {"notes": ["Of the 10.6 that the ions add to the mean permittivity, 1.82 comes from the vibration at 208 cm⁻¹ (kinetic energy 46% Y, 26% O, 14% Co and 14% Cr), 1.53 from that at 192 cm⁻¹ (44% O, 27% Y and 20% Cr) and 1.07 from that at 415 cm⁻¹ (52% O and 40% Cr). The lowest vibration that adds 0.1 or more is at 156 cm⁻¹ (76% Y and 14% Cr), and adds 0.17. The polar vibrations' mean frequency, weighted by what each adds and taken over inverse squares, is 262 cm⁻¹.", "The lowest optical vibration's kinetic energy is 73% Y and 16% O, and the highest one's 100% O.", "The structure's symmetry forbids piezoelectricity.", "For comparison, the crystal was relaxed again and calculated wholly in PBEsol, with a U of 3.32 eV on Co and 2.8 eV on Cr. Its volume there is 1.6% smaller. Its gap on the k-mesh is then 1.43 eV. That gives a mean electronic permittivity of 6.01 and a static one of 16.6, with the lowest vibration at 110 cm⁻¹. That relaxation, and any run in PBEsol with phonons or Berry phases, count in this record's times, but not in its values."]}, "run_times": {"this_property": ["r²SCAN+U finite-difference Γ-point phonons with their ground state (20 atoms, 72 k-points, spin-polarised): 14 min on 16 vCPUs (AMD EPYC).", "r²SCAN+U single point with Berry-phase polarisation, 61 runs (20 atoms, 144 k-points, spin-polarised): 31 to 77 s each on 16 vCPUs (AMD EPYC), summing to 49 min.", "HSE06 single point (20 atoms, 24 k-points, spin-polarised): 5.2 min on 16 vCPUs (AMD EPYC).", "HSE06 DFPT permittivity and Born charges with their ground state (20 atoms, 24 k-points, further k-points of its own for the field's response, spin-polarised): 6.5 min on 32 vCPUs (AMD EPYC).", "PBEsol+U single point (20 atoms, 48 k-points, spin-polarised): 26 s on 4 vCPUs (AMD EPYC).", "PBEsol+U single point (20 atoms, 192 k-points, spin-polarised): 29 s on 16 vCPUs (AMD EPYC).", "PBEsol+U relaxation (20 atoms, 48 k-points, spin-polarised, 5 steps): 18 s on 16 vCPUs (AMD EPYC).", "PBEsol+U single point with band energies, 2 runs (20 atoms, 192 k-points, spin-polarised): 29 s (bands at 52 k-points) and 39 s (bands at 154 k-points) on 16 vCPUs (AMD EPYC).", "PBEsol+U DFPT Γ-point phonons, permittivity and Born charges with their ground state (20 atoms, 72 k-points, further k-points of its own for the field's response, spin-polarised): 4.2 min on 16 vCPUs (AMD EPYC).", "Together these used 24 vCPU-hours."]}}